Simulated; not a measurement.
{"formula": "InCr4Se8", "space_group": "F-43m", "property": "magnetic ground state among collinear orders", "method": {"name": "r²SCAN", "program": "dft", "known_error": "On metals of V to Ni other than oxides and halides in our tests, it told rightly whether a magnet has a net moment or is an antiferromagnet in 82 of 96, made strong magnets' net moments 14% too large on average, and gave moments to 13 of 22 that have no magnetic order. Its competing phases and elements may have used any of our builds. Put on one zero, their energies agreed within 0.13 meV per atom in nine of ten, but about one magnetic run in fifty ended in another state."}, "notes": ["The moments are spins alone, and a site's is that within a sphere whose radius is about 0.4 of its atom's shortest bond.", "A label such as Se1 counts that element's sites, in the structure's order.", "The polarisation is averaged over about 0.1 eV.", "Without a U, r²SCAN can turn an insulating sulfide or selenide with moments into a metal, as r²SCAN did GaV₄S₈ in our tests, though most such metals had no gap in HSE06 either.", "r²SCAN can give a metal moments that are too large, or that the real one lacks, and can choose the wrong order."], "caution": "Some of these results are doubtful; see the notes after them.", "values": {"magnetic_order": "ferromagnetic", "kind_of_order_is_decided_in_this_method": true, "net_moment_μB_per_formula_unit": 11.0, "magnetisation_T": 0.43, "site_moments_μB": {"Cr": 2.88, "Se1": -0.13, "Se2": -0.2}, "spin_polarisation_at_fermi_level_percent": 100, "whole_band_gap_of_the_insulating_spin_eV": 0.72, "list_of_orders": [{"order": "parallel spins", "energy_meV_per_magnetic_atom": 0}, {"order": "spins opposed in none of the Cr–Cr pairs at 3.52 Å, half at 3.98 Å and half at 6.50 Å", "energy_meV_per_magnetic_atom": 23}, {"order": "spins opposed in none of the Cr–Cr pairs at 3.52 Å, 2/3 at 3.98 Å and 2/3 at 6.50 Å", "energy_meV_per_magnetic_atom": 31}, {"order": "spins opposed in 2/3 of the Cr–Cr pairs at 3.52 Å, none at 3.98 Å and 2/3 at 6.50 Å", "energy_meV_per_magnetic_atom": 49}]}, "structure": {"cell": {"a": 10.605}, "sites": [["In", "4a", 0, 0, 0], ["Cr", "16e", 0.3828, 0.3828, 0.3828], ["Se", "16e", 0.1397, 0.1397, 0.1397], ["Se", "16e", 0.6176, 0.6176, 0.6176]], "relaxed_in": "r²SCAN", "starting_structure": "a calculated one from the Alexandria database"}, "ground_state": {"method": "r²SCAN", "program": "dft", "energy_above_hull_meV_per_atom": 0}, "notes_on_the_results": {"notes": ["By their coarse meshes of k-points, the list's energies can be several meV off.", "This is the lowest state found from seven collinear starts. The list's distances and energies, per Cr, are from rougher runs with fewer k-points, on the structure relaxed from parallel spins. With the two compared states relaxed and with the full k-points, the best other state lies 18.8 meV per Cr higher. The list leaves out further states, from +73 up.", "The ground state's Fermi level lies about 0.1 eV below a gap of about 0.4 eV, with 1 hole between them for every 13 atoms. It is a half-metal, with its gap in the minority spin."]}}